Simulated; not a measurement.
{"formula": "SrNiIrB2", "space_group": "I-4m2", "property": "orbital make-up of the electronic states", "method": {"name": "r²SCAN, with Löwdin's projections of the states", "program": "our DFT code", "known_error": "In our tests on 61 crystals, our DFT code and VASP agreed within 0.05 eV on a centre and 1 point on a share nine times in ten, but another choice of orbitals often changes a share by 10 to 60% of itself, and typically moves a centre by 0.1 eV, or by 0.3 for an early metal's d and 0.7 for a metal's p."}, "notes": ["Our DFT code projects the states on free atoms' orbitals, made orthogonal by Löwdin's method, and our own script averages over energy, so counts and shares are approximate.", "A shell's centre is the mean energy of the middle 80% of its filled states, over all its element's atoms, and its marks are the means around their 10% and 90% points. Its count includes its share of the bonds, so a formally empty shell has one too.", "Energies are from the Fermi level, and states are counted down to −12 eV, or −17 for B 2p. A shell may have gaps between its marks, so its centre is a mean and needn't be a level. Weight in a distant band can pull a mark far out, and the centre too.", "Densities of states are of both spins, and are converged to about 5%, except beside narrow peaks and in dips. Those at the Fermi level are averaged over about 0.1 eV, so beside a steep edge they take in its tail.", "The rest of the states lies in shells that aren't named, such as most elements' outer s, or in no orbital, as between the atoms. Most metals' empty p shells aren't projected on, so their neighbours' counts and shares take in part of that weight.", "The empty d shell of Sr is projected on for the shares, and not for the counts.", "The d shell of Sr is wide enough to take in part of the neighbours' states, so its weight at the Fermi level can be too high.", "These states are calculated without spin–orbit coupling, which would split Ir 5d."], "structure": {"cell": {"a": 3.688, "c": 10.97}, "sites": [["Sr", "2a", 0, 0, 0], ["Ni", "2c", 0, 0.5, 0.25], ["Ir", "2d", 0, 0.5, 0.75], ["B", "4e", 0, 0, 0.3356]], "relaxed_in": "r²SCAN", "starting_structure": "a calculated one from the Alexandria database"}, "values": {"filled_shells": {"Ni 3d": {"electrons_per_atom": 8.8, "centre_eV": -2.81, "lower_mark_eV": -4.9, "upper_mark_eV": -1.6}, "Ir 5d": {"electrons_per_atom": 7.9, "centre_eV": -4.43, "lower_mark_eV": -7.4, "upper_mark_eV": -1.7}, "B 2p": {"electrons_per_atom": 2.7, "centre_eV": -3.87, "lower_mark_eV": -6.5, "upper_mark_eV": -0.9}}, "states_at_the_fermi_level_per_eV_per_atom": 0.33, "mean_states_per_eV_per_atom_in_ranges_from_the_fermi_level": {"−1.5 to 0 eV": 0.35, "−0.3 to 0 eV": 0.4, "0 to 0.3 eV": 0.32, "0 to 1.5 eV": 0.39}, "shares_at_the_fermi_level_percent": {"B 2p": 28, "Ir 5d": 22, "Sr 4d": 20, "Ni 3d": 19, "the rest": 11}, "states_at_the_fermi_level_per_eV_per_atom_of_its_element": {"Sr 4d": 0.33, "Ni 3d": 0.32, "Ir 5d": 0.37, "B 2p": 0.23}}, "ground_state": {"method": "r²SCAN", "program": "our DFT code", "energy_above_hull_meV_per_atom": 83, "magnetic_order": "none"}, "notes_on_the_results": {"notes": ["Within 1.5 eV of the Fermi level the density of states, per eV and atom and averaged over about 0.1 eV, is highest (0.69) at the lower end of that range. Within 1.5 eV of the Fermi level it is lowest (0.17) at −0.85 eV."]}, "run_times": {"this_property": ["Our DFT code, r²SCAN single point with density of states, 2 runs (5 atoms, 10×10×10 k-mesh, 19×19×19 k-mesh for the density of states): 83 s to 1.7 min each on 4 vCPUs (Intel Xeon).", "Of these, the runs added for the analysis of the shells (methods run: r²SCAN) used 6.7 vCPU-minutes.", "Of these, the runs added for the analysis of the Fermi level (methods run: r²SCAN) used 5.5 vCPU-minutes.", "A calculation may also rest on runs that weren't added for it."]}}